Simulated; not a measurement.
{"material": "amorphous Al₁O₁.₂₉N₀.₁₄ on SiGe", "family": "amorphous insulators on silicon, germanium and other cubic channels", "design": {"channel": "SiGe", "host": "Al", "guest": null, "share": 0.1, "nitrogen": 0.1}, "what": "one periodic stack of amorphous Al₁O₁.₂₉N₀.₁₄ and SiGe(001), with two interfaces", "formula": "Al60Ge44N10O91Si44", "method": "A stack is periodic, with two abrupt interfaces on SiGe(001), and has no native oxide, interlayer, hydrogen or fixed charge. The insulator has just enough extra anions to take the electrons of the faces' cut bonds. The channel is an unstrained, ordered cell of eight atoms, and not a random alloy. The insulator was melted and quenched between the faces by the learned potential PET-MAD, with every mass set to 25 u, under restraints that keep the channel whole, its back bonds free of anions, the anions apart and the film unpolarised. Then r²SCAN relaxed it for up to about eight steps at one k-point, with the channel's inner planes held, and lined up the two sides by the potentials at their atoms. The insulator's edges are medians over 6 cells of the glass alone, which PET-MAD quenched and r²SCAN relaxed. They are from PBE0 with 1/ε∞ of exact exchange, in one snapshot of PET-MAD's zero-point and 300 K vibrations. The channel's edges are HSE06's at r²SCAN's lattice, with the valence edge raised as spin–orbit coupling raises r²SCAN's. The code is our DFT code, but for the channel's lattice and spin–orbit shift and the glass's ε∞, which are VASP's.", "check_against_measurements": {"summary": "This method failed its check, against internal photoemission from one group on 12 channels and photoemission from seven groups on silicon. Between channels, a change in the insulator's conduction edge over the channel's valence edge was 0.68 eV off (root mean square), where 0.5 was allowed and predicting no change gives 0.70. A change of insulator was 0.69 eV off for electrons, against 0.64, and 0.87 for holes, against 0.92. Without silica, both were about twice as far off as predicting no change. Against internal photoemission, the conduction edges of insulators other than silica lay 0.5 eV too low on silicon, on average, and 0.5 eV too high on germanium. Barriers for holes were 0.7 eV too high on average, and Al₂O₃'s and HfO₂'s on silicon 0.9 to 2.3 eV too high. Nine of the alloy channels weren't compared, SiGe among them. The channel's gap, which the barrier for electrons subtracts, is unchecked, as are the density, the permittivity and the bonds.", "properties": {}}, "caveats": ["The potential feels no long-range field, and it sets where the ions near the interface end up, and so the interface's dipole. Melting eight pairs again in r²SCAN moved their mean barriers by up to 0.7 eV, and the standard errors leave that out.", "A stack has a gap if r²SCAN gives it over 0.3 eV at its one k-point. The others are averaged in, and the mean is unsound if they are the majority.", "By our own rule, a cell is partly crystallised if its cations' strongest Bragg peak is over half a perfect crystal's. Glassy ones have 0.15 to 0.4 of it, and some lie between.", "The hybrid's gaps of these glasses can miss those of real films by about 2 eV either way. Silica's is 9.9 eV against a measured 8.9 (Afanas'ev and Stesmans, 2000)."], "this_stack": {"electron_barrier_ev": 1.707, "hole_barrier_ev": 3.889, "r2scan_gap_at_one_k_point_ev": 0.226}, "mean_of_all_stacks": {"electron_barrier_ev": 2.255, "hole_barrier_ev": 3.343, "percent_with_a_gap": 80.0}, "partly_crystallised": false, "strongest_bragg_peak_of_the_cations": 0.196, "mean_atom_of_the_channel_faces": {"bonds_to_insulator_anions": 2.062, "bonds_to_insulator_cations": 0.312, "bonds_along_the_face": 0.0, "share_with_under_four_bonds": 0.062}, "largest_force_left_ev_angstrom": 0.059, "quench_ps": 13.8, "structure_from_learned_potential": {"lattice_angstrom": [[11.106, 0.0, 0.0], [0.0, 11.106, 0.0], [0.0, 0.0, 30.821]], "sites_fractional": [["Si", 0.9942, 0.969, 0.4702], ["Ge", 0.2666, 0.2837, 0.4441], ["Si", 0.9879, 0.4767, 0.45], ["Ge", 0.2788, 0.7721, 0.4537], ["Si", 0.4933, 0.9952, 0.451], ["Ge", 0.7894, 0.2643, 0.4501], ["Si", 0.5147, 0.4839, 0.445], ["Ge", 0.7599, 0.7795, 0.4566], ["Si", 0.1176, 0.3819, 0.4001], ["Ge", 0.3836, 0.1278, 0.4052], ["Si", 0.1179, 0.876, 0.4121], ["Ge", 0.3901, 0.6268, 0.4073], ["Si", 0.6403, 0.3685, 0.4026], ["Ge", 0.9001, 0.106, 0.4091], ["Si", 0.6241, 0.8831, 0.4061], ["Ge", 0.8813, 0.6328, 0.4104], ["Si", 0.0012, 0.2448, 0.3601], ["Ge", 0.2432, 0.0012, 0.3635], ["Si", 0.0058, 0.7509, 0.3629], ["Ge", 0.2523, 0.5091, 0.3606], ["Si", 0.5075, 0.2514, 0.3598], ["Ge", 0.7522, 0.0068, 0.3619], ["Si", 0.5075, 0.7535, 0.3611], ["Ge", 0.7552, 0.5092, 0.3612], ["Si", 0.1223, 0.125, 0.3153], ["Ge", 0.3778, 0.375, 0.3153], ["Si", 0.1223, 0.625, 0.3153], ["Ge", 0.3778, 0.875, 0.3153], ["Si", 0.6223, 0.125, 0.3153], ["Ge", 0.8778, 0.375, 0.3153], ["Si", 0.6223, 0.625, 0.3153], ["Ge", 0.8778, 0.875, 0.3153], ["Si", 0.0027, 0.0, 0.2703], ["Ge", 0.2472, 0.25, 0.2703], ["Si", 0.0027, 0.5, 0.2703], ["Ge", 0.2472, 0.75, 0.2703], ["Si", 0.5027, 0.0, 0.2703], ["Ge", 0.7472, 0.25, 0.2703], ["Si", 0.5027, 0.5, 0.2703], ["Ge", 0.7472, 0.75, 0.2703], ["Si", 0.1223, 0.375, 0.2252], ["Ge", 0.3778, 0.125, 0.2252], ["Si", 0.1223, 0.875, 0.2252], ["Ge", 0.3778, 0.625, 0.2252], ["Si", 0.6223, 0.375, 0.2252], ["Ge", 0.8778, 0.125, 0.2252], ["Si", 0.6223, 0.875, 0.2252], ["Ge", 0.8778, 0.625, 0.2252], ["Si", 0.0027, 0.25, 0.1802], ["Ge", 0.2472, 0.0, 0.1802], ["Si", 0.0027, 0.75, 0.1802], ["Ge", 0.2472, 0.5, 0.1802], ["Si", 0.5027, 0.25, 0.1802], ["Ge", 0.7472, 0.0, 0.1802], ["Si", 0.5027, 0.75, 0.1802], ["Ge", 0.7472, 0.5, 0.1802], ["Si", 0.1223, 0.125, 0.1351], ["Ge", 0.3778, 0.375, 0.1351], ["Si", 0.1223, 0.625, 0.1351], ["Ge", 0.3778, 0.875, 0.1351], ["Si", 0.6223, 0.125, 0.1351], ["Ge", 0.8778, 0.375, 0.1351], ["Si", 0.6223, 0.625, 0.1351], ["Ge", 0.8778, 0.875, 0.1351], ["Si", 0.0067, 0.9979, 0.0919], ["Ge", 0.2535, 0.2528, 0.0882], ["Si", 0.0034, 0.4989, 0.0909], ["Ge", 0.2521, 0.7486, 0.0896], ["Si", 0.5066, 0.0017, 0.0869], ["Ge", 0.7458, 0.2486, 0.0887], ["Si", 0.4997, 0.4994, 0.0899], ["Ge", 0.7466, 0.7503, 0.0904], ["Si", 0.1314, 0.3889, 0.0453], ["Ge", 0.3977, 0.141, 0.0403], ["Si", 0.1301, 0.88, 0.0464], ["Ge", 0.3702, 0.6164, 0.0432], ["Si", 0.6076, 0.3654, 0.0448], ["Ge", 0.8841, 0.1183, 0.0472], ["Si", 0.6286, 0.872, 0.042], ["Ge", 0.8818, 0.627, 0.0474], ["Si", 0.024, 0.2402, 0.0083], ["Ge", 0.2362, 0.035, 0.0011], ["Si", 0.0082, 0.7521, 0.004], ["Ge", 0.2176, 0.5312, 0.986], ["Si", 0.5374, 0.2286, 0.9804], ["Ge", 0.8038, 0.9547, 0.9992], ["Si", 0.5184, 0.724, 0.0024], ["Ge", 0.7235, 0.5189, 0.0068], ["Al", 0.9867, 0.5733, 0.6809], ["O", 0.936, 0.4543, 0.7156], ["N", 0.7464, 0.7294, 0.5126], ["Al", 0.2033, 0.037, 0.5996], ["Al", 0.6598, 0.0619, 0.6377], ["Al", 0.8846, 0.5324, 0.7663], ["O", 0.7732, 0.4132, 0.7874], ["Al", 0.7331, 0.5134, 0.8968], ["O", 0.8496, 0.9167, 0.4772], ["O", 0.2871, 0.6559, 0.6019], ["O", 0.9874, 0.7068, 0.5606], ["Al", 0.3225, 0.9876, 0.6727], ["O", 0.2527, 0.7794, 0.9005], ["Al", 0.8595, 0.879, 0.6377], ["O", 0.496, 0.2827, 0.5448], ["O", 0.3492, 0.3011, 0.6999], ["O", 0.3261, 0.0057, 0.8694], ["O", 0.6356, 0.4342, 0.6333], ["Al", 0.7765, 0.7283, 0.7159], ["Al", 0.8454, 0.2877, 0.8492], ["O", 0.5273, 0.5974, 0.5674], ["N", 0.2308, 0.2954, 0.5054], ["O", 0.1518, 0.8422, 0.7415], ["Al", 0.102, 0.0874, 0.7169], ["Al", 0.2746, 0.7564, 0.7678], ["O", 0.1496, 0.0822, 0.7758], ["O", 0.679, 0.6509, 0.8749], ["Al", 0.7026, 0.6671, 0.8183], ["N", 0.9153, 0.8447, 0.9752], ["O", 0.256, 0.0283, 0.5404], ["Al", 0.5954, 0.1247, 0.8278], ["Al", 0.3467, 0.686, 0.6591], ["O", 0.5785, 0.5739, 0.8026], ["Al", 0.8089, 0.0232, 0.7215], ["O", 0.2161, 0.4678, 0.7266], ["O", 0.7412, 0.595, 0.7419], ["N", 0.0681, 0.2476, 0.7241], ["O", 0.2421, 0.8563, 0.8183], ["Al", 0.4853, 0.9707, 0.5939], ["O", 0.7647, 0.4639, 0.9514], ["O", 0.9731, 0.007, 0.7241], ["O", 0.2381, 0.6219, 0.8013], ["Al", 0.1616, 0.15, 0.5234], ["Al", 0.9377, 0.7701, 0.8383], ["N", 0.8969, 0.3746, 0.4758], ["O", 0.5849, 0.5314, 0.4872], ["O", 0.3571, 0.0352, 0.6183], ["O", 0.3121, 0.2538, 0.897], ["Al", 0.9138, 0.2973, 0.707], ["Al", 0.5969, 0.1696, 0.532], ["Al", 0.1179, 0.7913, 0.5463], ["Al", 0.5186, 0.5393, 0.6212], ["O", 0.5615, 0.2069, 0.7731], ["O", 0.5668, 0.9294, 0.6412], ["Al", 0.8053, 0.3072, 0.9501], ["Al", 0.4765, 0.3307, 0.8934], ["O", 0.1766, 0.0539, 0.6668], ["O", 0.3678, 0.5056, 0.6494], ["Al", 0.0085, 0.5189, 0.8528], ["O", 0.1196, 0.1428, 0.9898], ["O", 0.9938, 0.8392, 0.6655], ["O", 0.0991, 0.6556, 0.9821], ["O", 0.3271, 0.5034, 0.5335], ["O", 0.9074, 0.3106, 0.5815], ["O", 0.6549, 0.3588, 0.7238], ["Al", 0.4017, 0.9041, 0.83], ["Al", 0.6767, 0.113, 0.9172], ["O", 0.2778, 0.0134, 0.9453], ["Al", 0.8354, 0.3554, 0.5308], ["O", 0.4045, 0.4103, 0.8483], ["O", 0.8337, 0.8371, 0.8765], ["O", 0.9425, 0.6771, 0.7223], ["O", 0.7324, 0.2409, 0.5112], ["Al", 0.2193, 0.65, 0.8625], ["O", 0.4086, 0.3838, 0.4612], ["O", 0.6475, 0.009, 0.7356], ["Al", 0.2578, 0.3585, 0.8586], ["O", 0.0485, 0.6743, 0.862], ["O", 0.3899, 0.6257, 0.8761], ["Al", 0.4815, 0.6768, 0.7451], ["Al", 0.8725, 0.8231, 0.5354], ["O", 0.8179, 0.3116, 0.6585], ["Al", 0.129, 0.9323, 0.7915], ["O", 0.4992, 0.5209, 0.7308], ["Al", 0.3723, 0.6565, 0.5523], ["O", 0.4077, 0.0282, 0.7154], ["O", 0.4545, 0.7774, 0.9602], ["O", 0.4427, 0.8518, 0.5619], ["O", 0.1397, 0.3731, 0.6455], ["Al", 0.7146, 0.2643, 0.7685], ["O", 0.8229, 0.8646, 0.7349], ["O", 0.0512, 0.9457, 0.8977], ["O", 0.5996, 0.4378, 0.8829], ["N", 0.4348, 0.7964, 0.7807], ["O", 0.5494, 0.0663, 0.4926], ["Al", 0.6679, 0.5931, 0.5312], ["O", 0.9469, 0.3041, 0.9708], ["O", 0.7585, 0.7596, 0.6582], ["Al", 0.9502, 0.5614, 0.5745], ["Al", 0.3854, 0.1106, 0.9076], ["O", 0.8703, 0.4496, 0.8718], ["O", 0.8189, 0.1885, 0.7334], ["O", 0.6039, 0.0814, 0.5826], ["O", 0.7876, 0.2347, 0.9005], ["Al", 0.1329, 0.7991, 0.6444], ["O", 0.7867, 0.0081, 0.9427], ["O", 0.6017, 0.7701, 0.721], ["O", 0.0862, 0.5346, 0.4836], ["Al", 0.0902, 0.2307, 0.7876], ["O", 0.3385, 0.6709, 0.7171], ["Al", 0.529, 0.1196, 0.7262], ["O", 0.9091, 0.5378, 0.6317], ["Al", 0.5738, 0.8921, 0.7686], ["O", 0.049, 0.0963, 0.4895], ["Al", 0.6388, 0.4831, 0.7574], ["O", 0.6749, 0.8195, 0.8084], ["O", 0.4834, 0.3361, 0.9514], ["O", 0.5949, 0.1729, 0.6718], ["N", 0.2592, 0.7502, 0.5173], ["O", 0.2052, 0.3353, 0.804], ["O", 0.8576, 0.6476, 0.8117], ["N", 0.0984, 0.471, 0.573], ["O", 0.6872, 0.2157, 0.972], ["O", 0.671, 0.0223, 0.8699], ["O", 0.5065, 0.6823, 0.6479], ["O", 0.7376, 0.2023, 0.8203], ["Al", 0.6053, 0.7935, 0.6638], ["Al", 0.3895, 0.3606, 0.5185], ["Al", 0.9112, 0.9131, 0.9196], ["Al", 0.9854, 0.842, 0.7316], ["O", 0.5059, 0.8423, 0.8739], ["Al", 0.8035, 0.4225, 0.6147], ["O", 0.6243, 0.6317, 0.9861], ["O", 0.8441, 0.8981, 0.5833], ["O", 0.163, 0.4859, 0.8706], ["Al", 0.1928, 0.3251, 0.6979], ["Al", 0.2059, 0.9326, 0.9007], ["O", 0.5105, 0.0023, 0.8063], ["Al", 0.3404, 0.9013, 0.5228], ["Al", 0.668, 0.8666, 0.8642], ["Al", 0.5014, 0.5359, 0.8522], ["O", 0.2833, 0.8335, 0.6618], ["O", 0.1427, 0.8818, 0.5945], ["Al", 0.3718, 0.456, 0.7069], ["O", 0.0272, 0.8778, 0.5128], ["O", 0.7957, 0.0149, 0.6608], ["N", 0.7903, 0.4981, 0.5585], ["Al", 0.1741, 0.4585, 0.521], ["N", 0.3859, 0.8977, 0.4671], ["O", 0.9834, 0.2512, 0.827], ["O", 0.1262, 0.1751, 0.5812], ["O", 0.5239, 0.1882, 0.8748], ["Al", 0.1756, 0.4847, 0.7815], ["Al", 0.2004, 0.5199, 0.6202], ["O", 0.1245, 0.6311, 0.6558], ["Al", 0.0634, 0.3182, 0.5965], ["O", 0.5157, 0.1036, 0.9481], ["Al", 0.4115, 0.7569, 0.9076], ["Al", 0.6613, 0.3156, 0.6717], ["O", 0.0218, 0.4954, 0.7952], ["O", 0.9888, 0.8652, 0.7976]]}, "structure_after_r2scan": {"lattice_angstrom": [[11.106, 0.0, 0.0], [0.0, 11.106, 0.0], [0.0, 0.0, 30.821]], "sites_fractional": [["Si", 0.9863, 0.9643, 0.4671], ["Ge", 0.2584, 0.2833, 0.4427], ["Si", 0.9806, 0.4764, 0.4484], ["Ge", 0.2725, 0.7693, 0.4517], ["Si", 0.4836, 0.9943, 0.4498], ["Ge", 0.7823, 0.2642, 0.4484], ["Si", 0.507, 0.4812, 0.4438], ["Ge", 0.753, 0.7782, 0.4546], ["Si", 0.1106, 0.3807, 0.399], ["Ge", 0.3769, 0.1293, 0.4046], ["Si", 0.1128, 0.8708, 0.4118], ["Ge", 0.3852, 0.6252, 0.4067], ["Si", 0.6344, 0.3669, 0.402], ["Ge", 0.8939, 0.1065, 0.4086], ["Si", 0.618, 0.8823, 0.406], ["Ge", 0.8757, 0.6335, 0.4099], ["Si", 0.9972, 0.2423, 0.3592], ["Ge", 0.2398, 0.9979, 0.3632], ["Si", 0.0025, 0.7487, 0.3619], ["Ge", 0.2495, 0.5055, 0.3599], ["Si", 0.5037, 0.2497, 0.359], ["Ge", 0.7487, 0.0038, 0.3612], ["Si", 0.5045, 0.752, 0.3606], ["Ge", 0.7525, 0.5063, 0.3608], ["Si", 0.1223, 0.125, 0.3153], ["Ge", 0.3778, 0.375, 0.3153], ["Si", 0.1223, 0.625, 0.3153], ["Ge", 0.3778, 0.875, 0.3153], ["Si", 0.6223, 0.125, 0.3153], ["Ge", 0.8778, 0.375, 0.3153], ["Si", 0.6223, 0.625, 0.3153], ["Ge", 0.8778, 0.875, 0.3153], ["Si", 0.0027, 0.0, 0.2703], ["Ge", 0.2472, 0.25, 0.2703], ["Si", 0.0027, 0.5, 0.2703], ["Ge", 0.2472, 0.75, 0.2703], ["Si", 0.5027, 0.0, 0.2703], ["Ge", 0.7472, 0.25, 0.2703], ["Si", 0.5027, 0.5, 0.2703], ["Ge", 0.7472, 0.75, 0.2703], ["Si", 0.1223, 0.375, 0.2252], ["Ge", 0.3778, 0.125, 0.2252], ["Si", 0.1223, 0.875, 0.2252], ["Ge", 0.3778, 0.625, 0.2252], ["Si", 0.6223, 0.375, 0.2252], ["Ge", 0.8778, 0.125, 0.2252], ["Si", 0.6223, 0.875, 0.2252], ["Ge", 0.8778, 0.625, 0.2252], ["Si", 0.0027, 0.25, 0.1802], ["Ge", 0.2472, 0.0, 0.1802], ["Si", 0.0027, 0.75, 0.1802], ["Ge", 0.2472, 0.5, 0.1802], ["Si", 0.5027, 0.25, 0.1802], ["Ge", 0.7472, 0.0, 0.1802], ["Si", 0.5027, 0.75, 0.1802], ["Ge", 0.7472, 0.5, 0.1802], ["Si", 0.1223, 0.125, 0.1351], ["Ge", 0.3778, 0.375, 0.1351], ["Si", 0.1223, 0.625, 0.1351], ["Ge", 0.3778, 0.875, 0.1351], ["Si", 0.6223, 0.125, 0.1351], ["Ge", 0.8778, 0.375, 0.1351], ["Si", 0.6223, 0.625, 0.1351], ["Ge", 0.8778, 0.875, 0.1351], ["Si", 0.0041, 0.9995, 0.0918], ["Ge", 0.2564, 0.2495, 0.0876], ["Si", 0.998, 0.503, 0.0913], ["Ge", 0.2455, 0.7535, 0.0902], ["Si", 0.505, 0.0014, 0.0865], ["Ge", 0.7437, 0.2495, 0.0885], ["Si", 0.5021, 0.4957, 0.0902], ["Ge", 0.7454, 0.7494, 0.09], ["Si", 0.1147, 0.3737, 0.0476], ["Ge", 0.393, 0.1325, 0.0374], ["Si", 0.123, 0.8794, 0.0455], ["Ge", 0.3814, 0.6285, 0.0461], ["Si", 0.6031, 0.3608, 0.0429], ["Ge", 0.8777, 0.1146, 0.0463], ["Si", 0.6271, 0.8717, 0.0409], ["Ge", 0.8752, 0.6232, 0.0453], ["Si", 0.0132, 0.2304, 0.0049], ["Ge", 0.2285, 0.0289, 0.9995], ["Si", 0.003, 0.7501, 0.0048], ["Ge", 0.2035, 0.5432, 0.0104], ["Si", 0.5245, 0.219, 0.9796], ["Ge", 0.8015, 0.9488, 0.9984], ["Si", 0.5204, 0.7278, 0.9994], ["Ge", 0.7162, 0.5134, 0.0056], ["Al", 0.975, 0.5626, 0.6802], ["O", 0.9155, 0.4453, 0.7143], ["N", 0.7398, 0.7261, 0.5105], ["Al", 0.1903, 0.033, 0.598], ["Al", 0.6479, 0.0574, 0.6366], ["Al", 0.8673, 0.5225, 0.7653], ["O", 0.7577, 0.4024, 0.7863], ["Al", 0.716, 0.5038, 0.8956], ["O", 0.8408, 0.9165, 0.4724], ["O", 0.2694, 0.6552, 0.599], ["O", 0.978, 0.7011, 0.5599], ["Al", 0.3074, 0.9818, 0.6711], ["O", 0.2384, 0.7694, 0.8989], ["Al", 0.8453, 0.8708, 0.6363], ["O", 0.4887, 0.2814, 0.5429], ["O", 0.3297, 0.3093, 0.6993], ["O", 0.3144, 0.9944, 0.8674], ["O", 0.6186, 0.4296, 0.6317], ["Al", 0.7618, 0.718, 0.7141], ["Al", 0.8298, 0.2744, 0.8481], ["O", 0.5136, 0.596, 0.5656], ["N", 0.2221, 0.2917, 0.5039], ["O", 0.1368, 0.8299, 0.74], ["Al", 0.0855, 0.0793, 0.7147], ["Al", 0.2582, 0.746, 0.7673], ["O", 0.1336, 0.0725, 0.7734], ["O", 0.6694, 0.6444, 0.8744], ["Al", 0.6878, 0.6551, 0.8171], ["N", 0.9126, 0.8387, 0.9734], ["O", 0.2461, 0.0255, 0.5393], ["Al", 0.5796, 0.1136, 0.8265], ["Al", 0.3302, 0.6811, 0.6553], ["O", 0.5649, 0.5586, 0.8035], ["Al", 0.7944, 0.0131, 0.7202], ["O", 0.1868, 0.4674, 0.7251], ["O", 0.7234, 0.5895, 0.7428], ["N", 0.0503, 0.2392, 0.722], ["O", 0.2286, 0.8479, 0.8159], ["Al", 0.4734, 0.9695, 0.5921], ["O", 0.7517, 0.4546, 0.95], ["O", 0.9584, 0.9967, 0.7225], ["O", 0.2215, 0.612, 0.8005], ["Al", 0.1521, 0.1466, 0.5221], ["Al", 0.923, 0.7604, 0.837], ["N", 0.8874, 0.3758, 0.4745], ["O", 0.5751, 0.5288, 0.4863], ["O", 0.3439, 0.0301, 0.6171], ["O", 0.294, 0.2423, 0.8957], ["Al", 0.8948, 0.2885, 0.7052], ["Al", 0.5885, 0.1668, 0.5305], ["Al", 0.1075, 0.7869, 0.5445], ["Al", 0.5025, 0.5342, 0.6189], ["O", 0.5473, 0.1967, 0.772], ["O", 0.5546, 0.9248, 0.639], ["Al", 0.7915, 0.2974, 0.9488], ["Al", 0.4586, 0.32, 0.8921], ["O", 0.161, 0.0466, 0.6649], ["O", 0.3497, 0.5028, 0.6458], ["Al", 0.9894, 0.5091, 0.8518], ["O", 0.1175, 0.1423, 0.9872], ["O", 0.9789, 0.8312, 0.6639], ["O", 0.1034, 0.6497, 0.985], ["O", 0.3153, 0.5, 0.5324], ["O", 0.8935, 0.3077, 0.5801], ["O", 0.6402, 0.3512, 0.7228], ["Al", 0.3875, 0.8927, 0.8275], ["Al", 0.665, 0.0999, 0.9175], ["O", 0.267, 0.0038, 0.9435], ["Al", 0.8231, 0.3543, 0.5291], ["O", 0.3857, 0.3981, 0.8467], ["O", 0.8211, 0.8302, 0.875], ["O", 0.9278, 0.6669, 0.7211], ["O", 0.723, 0.2383, 0.5092], ["Al", 0.2022, 0.6384, 0.8618], ["O", 0.4, 0.382, 0.4599], ["O", 0.6329, 0.9985, 0.734], ["Al", 0.2394, 0.3449, 0.8568], ["O", 0.0329, 0.6639, 0.8613], ["O", 0.372, 0.6121, 0.876], ["Al", 0.4654, 0.6713, 0.7402], ["Al", 0.864, 0.8178, 0.5345], ["O", 0.7982, 0.3038, 0.6566], ["Al", 0.1135, 0.9228, 0.7896], ["O", 0.4842, 0.515, 0.7296], ["Al", 0.3587, 0.6539, 0.5503], ["O", 0.3919, 0.0232, 0.7137], ["O", 0.4461, 0.7685, 0.9577], ["O", 0.433, 0.8507, 0.5598], ["O", 0.1219, 0.3697, 0.6442], ["Al", 0.6994, 0.2544, 0.7675], ["O", 0.8078, 0.8542, 0.7332], ["O", 0.0402, 0.9373, 0.8946], ["O", 0.5806, 0.43, 0.8826], ["N", 0.4192, 0.7853, 0.7775], ["O", 0.5376, 0.0622, 0.4924], ["Al", 0.6576, 0.5923, 0.53], ["O", 0.9364, 0.2938, 0.9673], ["O", 0.7441, 0.751, 0.6563], ["Al", 0.9373, 0.5562, 0.574], ["Al", 0.3738, 0.1006, 0.9049], ["O", 0.8527, 0.4374, 0.8706], ["O", 0.8025, 0.1783, 0.7318], ["O", 0.5929, 0.0804, 0.5817], ["O", 0.77, 0.224, 0.8994], ["Al", 0.1175, 0.7935, 0.6423], ["O", 0.7797, 0.0001, 0.9418], ["O", 0.5866, 0.763, 0.718], ["O", 0.0803, 0.5324, 0.4817], ["Al", 0.0729, 0.2203, 0.7855], ["O", 0.3219, 0.6534, 0.7131], ["Al", 0.5156, 0.1098, 0.7252], ["O", 0.8962, 0.5298, 0.6309], ["Al", 0.5609, 0.8808, 0.7669], ["O", 0.0421, 0.0891, 0.4883], ["Al", 0.6214, 0.4741, 0.7567], ["O", 0.6602, 0.8078, 0.8068], ["O", 0.4674, 0.324, 0.9499], ["O", 0.5795, 0.1656, 0.6709], ["N", 0.2496, 0.7482, 0.5151], ["O", 0.1879, 0.3257, 0.8017], ["O", 0.8435, 0.6371, 0.8111], ["N", 0.0848, 0.4647, 0.5711], ["O", 0.6753, 0.2057, 0.9719], ["O", 0.652, 0.0101, 0.8701], ["O", 0.4907, 0.6774, 0.6456], ["O", 0.7231, 0.1886, 0.8189], ["Al", 0.5915, 0.7876, 0.661], ["Al", 0.3799, 0.3584, 0.5173], ["Al", 0.9014, 0.9051, 0.9176], ["Al", 0.9702, 0.8316, 0.73], ["O", 0.4902, 0.8272, 0.8705], ["Al", 0.7883, 0.4166, 0.6135], ["O", 0.6203, 0.6288, 0.9843], ["O", 0.8307, 0.8917, 0.582], ["O", 0.1452, 0.4737, 0.8691], ["Al", 0.1739, 0.323, 0.6969], ["Al", 0.1943, 0.9238, 0.8989], ["O", 0.4973, 0.9904, 0.8043], ["Al", 0.3306, 0.8994, 0.5208], ["Al", 0.6537, 0.8539, 0.863], ["Al", 0.4814, 0.5226, 0.8508], ["O", 0.2682, 0.8274, 0.6605], ["O", 0.129, 0.8789, 0.5929], ["Al", 0.3469, 0.4661, 0.7059], ["O", 0.0136, 0.87, 0.5106], ["O", 0.782, 0.0065, 0.6597], ["N", 0.7772, 0.4955, 0.5577], ["Al", 0.1631, 0.4536, 0.5196], ["N", 0.3747, 0.8976, 0.4649], ["O", 0.9677, 0.2389, 0.8256], ["O", 0.1138, 0.1715, 0.5797], ["O", 0.5021, 0.1791, 0.8712], ["Al", 0.1561, 0.476, 0.7808], ["Al", 0.1852, 0.5152, 0.6179], ["O", 0.1098, 0.6258, 0.6537], ["Al", 0.0485, 0.3132, 0.5954], ["O", 0.5063, 0.094, 0.9452], ["Al", 0.3972, 0.7458, 0.9056], ["Al", 0.6417, 0.3106, 0.6704], ["O", 0.0035, 0.4849, 0.7945], ["O", 0.9744, 0.8537, 0.7959]]}, "definitions": "The barrier for holes is the channel's valence edge less the insulator's, and that for electrons is the insulator's conduction edge less the channel's. By our own rule, the glass's valence edge passes over one filled level for every 20 anions, which in oxides usually puts it 0.2 to 0.7 eV under the highest, and with nitrogen can put it further. Its conduction edge passes over up to as many empty levels that are spread over fewer than ten atoms.", "run_times": ["r²SCAN and HSE06 on the channel's crystal in our DFT code (8 atoms): 40 s on 16 vCPUs (AMD EPYC).", "melt, quench and vibrations of the glass with PET-MAD, 6 runs (124 atoms): 1,336 to 3,092 s each on 4 vCPUs (AMD EPYC, Intel Xeon).", "r²SCAN relaxation of the glass in our DFT code, 6 runs (124 atoms): 96 to 401 s each on 16 vCPUs (AMD EPYC, Intel Xeon).", "levels of the glass in our DFT code, once with HSE06 and twice with dielectric-dependent PBE0, 6 runs (124 atoms): 102 to 258 s each on 16 vCPUs (AMD EPYC, Intel Xeon).", "melt and quench of the insulator on the channel with PET-MAD, 10 runs (249 atoms): 451 to 1,046 s each on 16 vCPUs (AMD EPYC, Intel Xeon).", "r²SCAN relaxation of the stack in our DFT code, 10 runs (249 atoms): 116 to 423 s each on 16 vCPUs (AMD EPYC, Intel Xeon)."]}